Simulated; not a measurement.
{"step": "Al(CH3)F* → Al(CH3)* + F*", "face": "Mo(110)", "about": "Part of a network of reactions for the thermal atomic layer deposition of Mo on itself. The slab was cut from the crystal at rev-vdW-DF2's lattice (a = 3.149 Å), and is 6.7 Å thick, with its lowest 50% of atoms held. In rev-vdW-DF2's tests of this slab with Cl, CO and an adatom, a finer k-mesh than the energies' moved an energy of adsorption by up to 0.03 eV (1.5%), a wider cell (where the site was the same) by 0.02 eV (0.8%), and more held layers by 0.02 eV (0.9%), where the percentages are of those energies' mean size. ", "method": "Plane-wave PAW DFT in our DFT code. rev-vdW-DF2 made the structures and vibrations, from starts that learned potentials proposed, and r²SCAN+rVV10, optB88-vdW and RPBE are single points on those structures. optB88-vdW is close kin to rev-vdW-DF2, so their agreement shows little, and RPBE has no dispersion, so it binds large fragments too weakly. A star marks what is adsorbed. Each fragment is alone in its cell on a clean face, where a film that grows is crowded and rough. Energies are electronic, with no zero-point energy unless they say so. The slab is Mo64, with its lowest 32 atoms held, in a cell of 1.12 nm² by 25 Å, with a dipole correction. Its k-mesh is 2×2 shifted for structures and 3×3 for energies, which are extrapolated from a Gaussian smearing of 0.2 eV. Each energy had a search for lower electronic states. rev-vdW-DF2's also tested for a magnet, and the other methods have spin only where it found one. Wavenumbers are with the slab held still, so by the reduced mass the stretch of a bond to one of its atoms is too low, by up to about half where that atom is much the lighter. Reactants and products are each at their lowest found, and apart, from runs that aren't among those timed here. Atoms count as bonded within 1.22 times the sum of their covalent radii plus 0.1 Å, and hollows of different stacking aren't told apart.", "search": "The learned potential PET-MAD began 18 scans and 40 guesses with the bonds half made, and refined the lowest, which it also tried at 24 other places. Another learned potential climbed from 32 copies of the lowest tops. DFT tried 3 of the lowest paths, and a lower one may exist. Moves between sites and conformers are taken to be faster than the step. One calculator jumped between all these structures, which is the likely cause of any warning on its trajectory's energy.", "known_errors": ["Against 15 barriers of small molecules on Ru, Rh, Ir and NiAl, derived from measurements (three are those of functionals that match molecular beams, one of them RPBE), the mean absolute error was 0.41 eV (46% of the mean size) in rev-vdW-DF2, 0.50 (55%) in r²SCAN+rVV10, 0.35 (39%) in optB88-vdW and 0.16 (18%) in RPBE. On average rev-vdW-DF2 put the 7 from the gas 0.56 eV (77%) too low, the 5 splittings on the surface 0.29 eV (31%) too low and the 3 recombinations 0.28 eV (22%) too high. In rev-vdW-DF2, 29 differences between them of over 0.2 eV (0.87 on average) were 58% off, and 86% had the right sign. So rev-vdW-DF2 missed our pass mark (0.2 eV and 25%, with differences under 50% off and 85% right in sign). RPBE met it. Trends between faces are barely tested. No measured case had a halogen, a precursor or a large ligand, or was on Mo or a silicide.", "In all 26 whole reactions that were checked against tabulated enthalpies (of metal halides, carbonyls and RuO₄), all four methods put the way from the gaseous precursor to the film too far uphill, by a mean 1.6 to 1.9 eV a molecule (47% to 57% of the mean size). Their spread doesn't show this error, and how it's shared among the steps is unknown.", "A random 162 steps were searched again on PET-MAD alone, about three times as hard and from another seed. In rev-vdW-DF2 its top was over 0.1 eV lower (about 14% of a typical barrier) in 24, and that much higher in 11. Only 10 of the lower ones were converged saddles that lead to the products, and those were at most 0.5 eV lower.", "As a test of the program alone, VASP made r²SCAN+rVV10 single points on the same structures for 1099 steps of smaller fragments without spin. Its barriers differed from our DFT code's by a mean 0.004 eV (0.6% of their mean size), and by at most 0.03."], "outcome": "The top is a saddle that was converged on DFT's forces, with a negative curvature along its mode. DFT relaxations from its two sides gave the structures before and after it. Those could stop at 0.05 eV/Å, so either may be a shelf and no true minimum.", "top_above_the_reactants_eV": {"rev-vdW-DF2": 0.43, "r²SCAN+rVV10": 0.45, "optB88-vdW": 0.44, "RPBE": 0.49, "range": "0.06 eV, 13% of their mean size (0.02 eV without RPBE)"}, "reaction_energy_eV": {"rev-vdW-DF2": 0.15, "r²SCAN+rVV10": 0.09, "optB88-vdW": 0.17, "RPBE": 0.21, "range": "0.12 eV, 77% of their mean size (0.08 eV without RPBE)", "signs": "agree"}, "rates": {"about": "By transition-state theory, at kT/h over the highest in free energy of the top and the two sides, with no tunnelling, diffusion or count of equivalent paths. Where two fragments meet, a constant is per site, and is to be multiplied by both coverages. The adsorbate's atoms vibrate harmonically on a rigid slab, with imaginary modes and those under 50 cm⁻¹ raised to that, which understates the entropy of what is loosely bound.", "°C": [200, 300, 400], "forward": {"rev-vdW-DF2_zero_point_change_to_the_top_eV": -0.02, "rev-vdW-DF2_prefactor_over_the_top_at_300_°C_per_s": "4.7e+12", "log10_rate_constant_per_s": {"rev-vdW-DF2": [8.3, 9.1, 9.7], "r²SCAN+rVV10": [8.1, 8.9, 9.5], "optB88-vdW": [8.2, 9.0, 9.6], "RPBE": [7.7, 8.6, 9.2], "range": [0.6, 0.5, 0.5], "range_without_RPBE": [0.2, 0.2, 0.2]}}, "backward": {"rev-vdW-DF2_zero_point_change_to_the_top_eV": -0.01, "rev-vdW-DF2_prefactor_over_the_top_at_300_°C_per_s": "3.9e+12", "log10_rate_constant_per_s": {"rev-vdW-DF2": [9.7, 10.3, 10.6], "r²SCAN+rVV10": [8.9, 9.5, 10.0], "optB88-vdW": [9.8, 10.3, 10.7], "RPBE": [9.7, 10.2, 10.6], "range": [0.9, 0.8, 0.7], "range_without_RPBE": [0.9, 0.8, 0.7]}}}, "in_rev-vdW-DF2": {"apart": {"Al(CH3)F*": "Al to 4 Mo; F to 1 Mo", "Al(CH3)*": "Al to 4 Mo", "F*": "F to 3 Mo"}, "along_the_path": {"before": {"eV_against_the_top_on_the_structures_mesh": -0.39, "parting_Al1–F6_Å": 1.78, "bonded": "Al to 3 Mo; F to 1 Mo"}, "top": {"eV_against_the_top_on_the_structures_mesh": 0.0, "parting_Al1–F6_Å": 2.33, "bonded": "Al to 4 Mo; F to 2 Mo"}, "after": {"eV_against_the_top_on_the_structures_mesh": -0.24, "parting_Al1–F6_Å": 3.52, "bonded": "Al to 4 Mo; F to 3 Mo"}}, "at_the_top": {"bonds_to_the_slab_Å": {"Al1–Mo(s)": [2.65, 2.7, 3.0, 3.11], "F6–Mo(s)": [2.18, 2.3]}, "own_bonds_Å": {"Al1–C2": 1.95, "C2–H3": 1.1, "C2–H4": 1.1, "C2–H5": 1.1, "Al1–F6": 2.33}, "bader_charge_e": -0.21, "bader_charges_e": {"Al1": 1.25, "C2": -0.72, "H3": 0.02, "H4": 0.01, "H5": 0.01, "F6": -0.78}, "work_function_eV": {"clean": 4.84, "with_it": 4.75}, "d_band_centre_of_the_bonded_atoms_when_clean_eV": -0.21, "largest_move_of_a_slab_atom_Å": 0.11, "wavenumbers_cm-1": "150i 49 59 83 104 123 157 219 348 627 637 647 1162 1392 1393 2938 3019 3024", "structure_Å": "Al1 0.00 0.00 2.13; C2 -0.07 -0.11 4.08; H3 0.54 -0.95 4.44; H4 0.31 0.82 4.54; H5 -1.11 -0.27 4.42; F6 -0.50 -2.26 1.80; Mo(s) -1.91 1.34 0.07; Mo(s) -1.13 -1.20 0.00; Mo(s) 0.79 1.40 0.03; Mo(s) 1.78 -1.12 -0.02; Mo(s) -0.06 -3.74 0.09"}}, "run_times": ["a search for a fragment's poses with the learned potential PET-MAD (70 atoms): 589 s on 16 vCPUs (Intel Xeon).", "a search for a step's saddles with the learned potential PET-MAD (70 atoms): 492 s on 16 vCPUs (Intel Xeon).", "rev-vdW-DF2 search for a saddle and its ends in our DFT code, with the learned potential PET-MAD choosing the steps, 2 runs (70 atoms): 338 to 607 s each on 16 vCPUs (AMD EPYC).", "rev-vdW-DF2 relaxation of a slab in our DFT code (64 atoms): 29 s on 16 vCPUs (AMD EPYC).", "rev-vdW-DF2 single point on a slab in our DFT code, with a search for lower electronic states, 3 runs (64 to 70 atoms): 20 to 420 s each on 16 vCPUs (AMD EPYC).", "r²SCAN+rVV10 single point on a slab in our DFT code, with a search for lower electronic states, 2 runs (64 to 70 atoms): 166 to 190 s each on 16 vCPUs (AMD EPYC).", "optB88-vdW single point on a slab in our DFT code, with a search for lower electronic states, 2 runs (64 to 70 atoms): 41 to 57 s each on 16 vCPUs (AMD EPYC).", "RPBE single point on a slab in our DFT code, with a search for lower electronic states, 2 runs (64 to 70 atoms): 45 to 78 s each on 16 vCPUs (AMD EPYC, Intel Xeon).", "searches for saddles and their ends with a learned potential, and not DFT (70 atoms): 21 s on one shared H100.", "rev-vdW-DF2 force constants of an adsorbate by finite differences in our DFT code (70 atoms): 1,080 s on 16 vCPUs (Intel Xeon)."]}